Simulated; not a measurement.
{"formula": "TlInO3", "space_group": "R-3", "property": "Bader charges", "method": {"name": "r²SCAN, with Bader's analysis of the density", "program": "our DFT code", "known_error": "In our tests on over 100 crystals, our DFT code's and VASP's mean charges of an element differed by 0.01 e in the median, and by about 0.3 e at most, in perchlorates, where our DFT code's match a calculation with all the electrons."}, "notes": ["A Bader charge is not an oxidation state: in a salt it's usually smaller, and in an alloy it also counts how the atoms share the space.", "Our own script averages the atoms' charges, and gives any maximum of the density on a bond between two like atoms of a non-metal or metalloid to those atoms.", "The values leave out spin–orbit coupling.", "The remaining notes are on the crystal's structure and ground state.", "The gap of an oxide of Zn, Cd, In or tetravalent Sn in r²SCAN is often half the real one."], "structure": {"cell": {"a": 5.637, "c": 14.768}, "sites": [["Tl", "6c", 0, 0, 0.1352], ["In", "6c", 0, 0, 0.3538], ["O", "18f", 0.0132, 0.3013, 0.2523]], "relaxed_in": "r²SCAN", "starting_structure": "a calculated one from the Open Quantum Materials Database"}, "values": {"mean_charges_e": {"Tl": 1.6, "In": 1.95, "O": -1.19}, "mean_basin_volumes_Å3": {"Tl": 16.1, "In": 12.1, "O": 13.2}}, "ground_state": {"method": "r²SCAN", "program": "our DFT code", "energy_above_hull_meV_per_atom": 25, "magnetic_order": "none"}, "run_times": {"this_property": ["Our DFT code, r²SCAN single point with Bader charges (10 atoms, 7×7×7 k-mesh): 22 s on 4 vCPUs (Intel Xeon)."]}}